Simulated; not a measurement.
{"formula": "Li2CuRuF8", "space_group": "Cmmm", "property": "refractive index and optical absorption", "method": {"name": "r²SCAN by independent particles, moved to HSE06's gap, without excitons, local fields, phonons or spin–orbit coupling", "program": "dft", "known_error": "We have no test on magnets, and in our tests on 54 other crystals with direct gaps over 1.2 eV, it missed the refractive index measured below the gap by 3% on average."}, "notes": ["The onsets share the error of HSE06's gap. In our tests on 44 magnetic insulators of 3d metals, HSE06 missed the measured gap, mostly an edge of absorption, by 0.7 eV on average, and was usually too wide.", "The remaining notes are on the crystal's structure and ground state.", "r²SCAN can choose the wrong magnetic order, or give one to a crystal that really has none."], "caution": "Some of these results are doubtful; see the notes after them.", "values": {"refractive_index_at_long_wavelengths": 1.65, "electronic_permittivity": 2.73, "refractive_index_at_589_nm": 1.7, "refractive_index_at_589_nm_by_polarisation": {"along a": 1.7, "along b": 1.58, "along c": 1.8}, "birefringence_at_long_wavelengths": 0.164, "birefringence_at_589_nm": 0.222, "abbe_number": 16, "onset_of_direct_absorption_at_1_per_μm_eV": 2.95, "onset_above_band_gap_eV": 0.17, "onset_of_direct_absorption_at_10_per_μm_eV": 3.48, "direct_absorption_at_589_nm_per_μm": 0, "efficiency_of_an_ideal_solar_cell_0.5_μm_thick_by_direct_absorption_percent": 3.4}, "structure": {"cell": {"a": 6.328, "b": 6.532, "c": 6.411}, "sites": [["Li", "4k", 0, 0, 0.2224], ["Cu", "2b", 0.5, 0, 0], ["Ru", "2c", 0.5, 0, 0.5], ["F", "4g", 0.2077, 0, 0], ["F", "4h", 0.2038, 0, 0.5], ["F", "8n", 0, 0.3049, 0.2704]], "relaxed_in": "r²SCAN", "starting_structure": "a calculated one from the Alexandria database"}, "ground_state": {"method": "r²SCAN", "program": "dft", "energy_above_hull_meV_per_atom": 20, "magnetic_order": "antiferromagnetic"}, "notes_on_the_results": {"notes": ["Every transition is moved up by 1.87 eV, which makes the least direct gap 2.79 eV, as in HSE06. That is also its band gap.", "The transition across r²SCAN's least direct gap is forbidden or nearly so: its Kane energy 2|p|²/m is under 0.01 eV. No transition at that point up to 3.0 eV higher has a mean Kane energy of 1 eV.", "Some polarisation reaches 1 per μm at 2.94 eV, and each has done so by 3.44 eV. But they don't all reach it at once until 3.82 eV. By axis, it is first reached at 2.95 eV along a, 2.96 eV along b and 2.95 eV along c.", "Up to 10 eV, the mean ε₂, smoothed by 0.1 eV, has 6 peaks, of which the lowest in energy and the most prominent are 2.1 at 3.6 eV, 2.6 at 6.8 eV, 3.0 at 9.3 eV and 3.5 at 9.7 eV.", "Sunlight (AM1.5G) offers 3.2 mA/cm² above the band gap of 2.79 eV, of which a film 500 nm thick on a mirror, with no reflection at its front, absorbs 1.5. With only the radiative loss of a perfect absorber with that gap, a film's efficiency would be 3.4%. That is as uncertain as the absorption near the edge.", "The shift exceeds the gap that it corrects, so the strength of the absorption near the edge is uncertain. Where that absorption is strong, the index is uncertain too, even at long wavelengths. In a magnet one shift for all transitions is crude, and those within an ion's own shell, which colour many such crystals, are missing.", "The order of its spins splits polarisations that the given structure makes alike, so the spread of the onsets is unsure, and the birefringence may owe something to that order.", "The remaining notes are on the crystal's structure and ground state.", "Without a U, the gap in r²SCAN of a compound with moments on an open d shell can be several times too narrow.", "The ground state leaves out spin–orbit coupling, which is strong on Ru, and can change or remove the moments, and with them the order and any gap."]}, "run_times": {"this_property": ["HSE06 single point with band energies (24 atoms, 30 k-points, bands at 8 k-points, spin-polarised): 78 s on 16 vCPUs (Intel Xeon).", "r²SCAN single point with independent-particle optics (24 atoms, 128 k-points, 169 bands, k·p interpolation between the k-points, spin-polarised): 62 s on 16 vCPUs (Intel Xeon).", "r²SCAN single point with independent-particle optics (24 atoms, 128 k-points, 1 k-point for the optics, 40 empty bands, spin-polarised): 15 s on 16 vCPUs (AMD EPYC).", "Together these used 41 vCPU-minutes."]}}